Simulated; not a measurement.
{"formula": "Sn3Ge", "space_group": "P-4m2", "property": "pair of antisites", "of": {"defect": "Ge and Sn on each other's sites", "charge": 0}, "method": {"name": "r²SCAN supercell, relaxed in a fixed cell", "program": "dft", "known_error": "It wasn't checked against measurement; in seven tests a larger cell changed it by up to 0.34 eV, and may change it by more where the two atoms aren't neighbours or leave their sites."}, "notes": ["Two nearby atoms of unlike elements, from among Ge and Sn, were exchanged in a supercell of 48 atoms that repeats every 11.9 Å, and all atoms were relaxed in the fixed cell.", "An element's sites are numbered in the order in which the structure lists them.", "The values leave out spin–orbit coupling.", "The remaining notes are on the crystal's structure and ground state.", "r²SCAN puts grey tin, the reference for Sn, about 0.1 eV per atom too far below white tin, the metal (against the real difference in Mehl et al., arXiv:2010.07168). So a metal's formation energy can be about 0.1 eV too high for each Sn atom, as our fit to measured intermetallics also finds, with a wide scatter. That changes its energy above the hull only where elemental Sn is a competing phase."], "structure": {"cell": {"a": 4.486, "c": 6.37}, "sites": [["Sn", "1a", 0, 0, 0], ["Sn", "2g", 0, 0.5, 0.266], ["Ge", "1c", 0.5, 0.5, 0.5]], "relaxed_in": "r²SCAN", "starting_structure": "an ordered model of a disordered alloy, made by putting other elements into a structure from the Materials Project or the Crystallography Open Database and relaxing it with the learned potential PET-OMat"}, "values": {"energy_to_exchange_two_nearby_atoms_eV": -0.14}, "ground_state": {"method": "r²SCAN", "program": "dft", "energy_above_hull_meV_per_atom": 40, "magnetic_order": "none"}, "notes_on_the_results": {"notes": ["The cheapest pair is Ge–Sn1 (4.50 Å), whose exchange takes −0.14 eV. Since that is below zero, the crystal is lower with some atoms exchanged than in this order.", "The mean distance to the atoms that were nearest to each site goes from 2.69 to 2.84 Å with Sn on Ge's site (4 Sn) and from 2.81 to 2.67 Å with Ge on Sn1's site (4 Sn).", "A learned potential (PET-OMat) gave DFT its first guesses, and found no other low minimum by pushing the atoms around this pair, leaving aside any in which it goes back. Also relaxed: Ge–Sn2 (2.69 Å), 0.08 eV higher."]}, "run_times": {"this_property": ["The learned potential PET-OMat, relaxations of a supercell with an antisite pair (48 atoms, 2 defect positions): 20 s on 16 vCPUs (Intel Xeon).", "r²SCAN relaxation in a fixed cell, 3 runs (48 atoms, 12 k-points): from 46 s (4 steps) to 59 s (5 steps) on 16 vCPUs (AMD EPYC), summing to 2.5 min.", "r²SCAN single point, 3 runs: from 26 s (4 atoms, 1,152 k-points) to 3.0 min (48 atoms, 96 k-points) on 16 vCPUs (AMD EPYC), summing to 6.4 min.", "r²SCAN single point (4 atoms, 144 k-points): 10 s on 4 vCPUs (AMD EPYC).", "Together these used 2.5 vCPU-hours.", "Its runs, timed or not, include those on the perfect crystal."]}}